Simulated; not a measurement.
{"formula": "Ca2ZnN", "space_group": "Cmcm", "property": "orbital make-up of the electronic states", "method": {"name": "r²SCAN, with Löwdin's projections of the states", "program": "our DFT code", "known_error": "In our tests on 61 crystals, our DFT code and VASP agreed within 0.05 eV on a centre and 1 point on a share nine times in ten, but another choice of orbitals often changes a share by 10 to 60% of itself, and typically moves a centre by 0.1 eV, or by 0.3 for an early metal's d and 0.7 for a metal's p."}, "notes": ["Our DFT code projects the states on free atoms' orbitals, made orthogonal by Löwdin's method, and our own script averages over energy, so counts and shares are approximate.", "A shell's centre is the mean energy of the middle 80% of its filled states, over all its element's atoms, and its marks are the means around their 10% and 90% points. Its count includes its share of the bonds, so a formally empty shell has one too.", "What a shell has below the lowest energy that is counted, as in the 2s bands of N, O and F, is left out, so its count can be short.", "In our tests against measurement (in arXiv:1505.05245 and arXiv:2007.11150), r²SCAN put the d states of Zn and Cd 1.6 to 3.2 eV too high.", "Energies are from the Fermi level, and states are counted down to −12 eV, or −17 for Zn 3d. A shell may have gaps between its marks, so its centre is a mean and needn't be a level. Weight in a distant band can pull a mark far out, and the centre too.", "Densities of states are of both spins, and are converged to about 5%, except beside narrow peaks and in dips. Those at the Fermi level are averaged over about 0.1 eV, so beside a steep edge they take in its tail.", "The empty d shell of Ca is projected on for the shares, and not for the counts.", "The d shell of Ca is wide enough to take in part of the neighbours' states, so its weight at the Fermi level can be too high."], "caution": "Some of these results are doubtful; see the notes after them.", "structure": {"cell": {"a": 3.532, "b": 19.088, "c": 4.829}, "sites": [["Ca", "4c", 0, 0.1117, 0.25], ["Ca", "4c", 0, 0.2822, 0.25], ["Zn", "4c", 0, 0.4728, 0.25], ["N", "4c", 0, 0.6951, 0.25]], "relaxed_in": "r²SCAN", "starting_structure": "a calculated one, made by putting other elements into a structure from the Materials Project or the Crystallography Open Database and relaxing it with the learned potential PET-OMat"}, "values": {"filled_shells": {"Zn 3d": {"electrons_per_atom": 10.0, "centre_eV": -7.32, "lower_mark_eV": -7.6, "upper_mark_eV": -7.0}, "N 2p": {"electrons_per_atom": 4.9, "centre_eV": -1.66, "lower_mark_eV": -2.5, "upper_mark_eV": -1.1}}, "states_at_the_fermi_level_per_eV_per_atom": 0.35, "mean_states_per_eV_per_atom_in_ranges_from_the_fermi_level": {"−1.5 to 0 eV": 0.58, "−0.3 to 0 eV": 0.33, "0 to 0.3 eV": 0.41, "0 to 1.5 eV": 0.28}, "shares_at_the_fermi_level_percent": {"Ca 3d": 31, "N 2p": 9, "the rest": 60}, "states_at_the_fermi_level_per_eV_per_atom_of_its_element": {"Ca 3d": 0.22, "Zn 3d": 0.004, "N 2p": 0.12}}, "ground_state": {"method": "r²SCAN", "program": "our DFT code", "energy_above_hull_meV_per_atom": 62, "magnetic_order": "none"}, "notes_on_the_results": {"notes": ["Within 1.5 eV of the Fermi level the density of states, per eV and atom and averaged over about 0.1 eV, is highest (1.84) at −1.40 eV. It stays above half of that from −1.83 to −1.18 eV, which reaches beyond those 1.5 eV. Within 1.5 eV of the Fermi level it is lowest (0.12) at −0.80 eV.", "The rest of the states lies in shells that aren't named, such as most elements' outer s, or in no orbital, as between the atoms. At the Fermi level it is so large that the named shells are a poor description. Most metals' empty p shells aren't projected on, so their neighbours' counts and shares take in part of that weight."]}, "run_times": {"this_property": ["Our DFT code, r²SCAN single point with density of states, 2 runs (8 atoms, 800 k-points, 5,054-point k-mesh for the density of states): 47 to 66 s each on 16 vCPUs (Intel Xeon).", "Of these, the runs added for the analysis of the shells (methods run: r²SCAN) used 13 vCPU-minutes.", "Of these, the runs added for the analysis of the Fermi level (methods run: r²SCAN) used 18 vCPU-minutes.", "A calculation may also rest on runs that weren't added for it."]}}